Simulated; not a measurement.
{"formula": "Y2Ge2O7", "space_group": "Fd-3m", "property": "point defect", "of": {"defect": "Ge on Y's site"}, "method": {"name": "r²SCAN supercell at one k-point, searched from several starting structures in PBEsol, corrected for its size, and set against HSE06's band edges", "program": "VASP 6.6.1, with our DFT code for the band edges and the permittivity, and pydefect 0.10.1 for the correction", "known_error": "This sort of defect wasn't checked systematically, but donors' levels deeper than 0.1 eV were 0.4 eV from measured ones on average, and anion vacancies' 0.6 eV; formation energies were 0.5 eV off for Schottky and Frenkel pairs, nearly all in halides, and a like calculation of neutral oxygen vacancies was 0.8 eV off."}, "notes": ["Charges from +1 to −1 were calculated, in a supercell of 88 atoms whose images lie 9.9 Å apart. There, at one mean-value k-point, away from Γ, VASP relaxed eleven defect structures with PBEsol, and then, with r²SCAN, the best at each charge that the defect held. A relaxation stops, often at its first step in the second functional, once it is predicted to gain under 4 meV more in the first or 8 meV in the second, and that gain is counted. One that runs out of steps may have up to 50 meV left. The size correction (after Kumagai and Oba) uses a static permittivity of 16.7.", "The remaining notes are on the crystal's structure and ground state.", "The gap in r²SCAN is typically 20 to 30% too narrow, by our tests."], "caution": "Some of these results are doubtful; see the notes after them.", "structure": {"origin_choice": 2, "cell": {"a": 9.915}, "sites": [["Y", "16c", 0, 0, 0], ["Ge", "16d", 0.5, 0.5, 0.5], ["O", "8a", 0.125, 0.125, 0.125], ["O", "48f", 0.4236, 0.125, 0.125]], "relaxed_in": "r²SCAN", "starting_structure": "a calculated one from the Materials Project"}, "values": {"host_band_gap_eV": 5.19, "stable_charges": null, "transition_levels": [{"charges": "+1/-1", "above_valence_band_eV": 3.38, "below_conduction_band_eV": 1.81}], "formation_energy_with_fermi_level_at_valence_band_top_eV": {"+1": -1.83, "0": 1.86, "-1": 4.93}, "formation_energy_with_fermi_level_in_mid_gap_eV": 0.76, "growth_for_these_energies": {"favours_the_defect": "most", "chemical_potentials_from_elements_at_0_K_eV": {"Ge": 0.0, "Y": -6.15}, "in_equilibrium_with": ["elemental Ge", "solid GeO₂ from the Materials Project"]}, "opposite_growth": {"chemical_potentials_from_elements_at_0_K_eV": {"Ge": -3.79, "Y": -8.06}, "in_equilibrium_with": ["O₂ gas at 1000 K and 1 bar", "solid Y₂GeO₅ from the Materials Project"], "adds_to_formation_energy_eV": 1.88}, "capture_of_a_carrier": {"charge_before": -1, "captures": "hole", "zero_phonon_line_eV": 3.07, "relaxation_energy_eV": 1.51, "mean_phonon_energy_meV": 46, "huang_rhys_factor": 32.6, "classical_barrier_to_nonradiative_capture_eV": 0.4, "emission_peak_if_radiative_eV": 1.56, "emission_width_at_300_K_eV": 0.74}}, "ground_state": {"method": "r²SCAN", "program": "our DFT code", "energy_above_hull_meV_per_atom": 0, "magnetic_order": "none"}, "notes_on_the_results": {"notes": ["Aligned by the mean electrostatic potential, HSE06's valence-band top lies 0.81 eV below r²SCAN's, and its conduction-band bottom 0.31 eV above r²SCAN's, whose gap is 4.07 eV with the supercell's settings. Unless it is said below, a deep level stays put while those edges move, so its depth changes by that edge's shift.", "The level (+1/−1) takes more than one electron at once (negative U), and there the charge 0 lies 0.32 eV higher.", "At a charge of +1, it has 5 O at 1.80 to 2.00 Å, where Y had 8 O at 2.15 to 2.46 Å (of which 3 O are now 3.04 to 3.34 Å away), and lies 0.7 Å off the site. At a charge of −1, it has 8 O at 2.12 to 2.60 Å, where Y had 8 O at 2.15 to 2.46 Å.", "At a charge of −1 the defect can capture a hole from the valence-band top, which frees 3.07 eV. The atoms then move, by 4.7 amu^½ Å in mass-weighted distance, and give 1.51 eV to phonons, so the emission peaks at 1.56 eV. Of that relaxation, 0.34 eV is the correction for the cell's size, mostly for the ions' polarisation beyond it. The motion and its forces are only those within the cell. By the forces that set off that motion, the phonons' mean energy is 46 meV, and so the Huang–Rhys factor is 33. That makes the band 0.62 eV wide at half its height in the cold, and 0.74 eV at 300 K. The two states' parabolas cross 0.40 eV up, which is the classical barrier to capture without light. Any error in HSE06's gap passes into these energies. This capture is at the level (0/−1), 3.07 eV above the valence-band top and 2.12 eV below the conduction-band bottom. That isn't among the levels above, since the state at a charge of 0 misses being stable by 0.32 eV where it comes nearest. In that state, with one unpaired electron and 43% of the atoms' spin on one Ge, it has 5 O at 1.96 to 2.18 Å, where Y had 8 O at 2.15 to 2.46 Å (of which 3 O are now 2.87 to 3.10 Å away), and lies 0.5 Å off the site. Stiff modes rule the phonons' mean energy, so the Huang–Rhys factor is a lower bound. The hole is taken from its band's edge, though by this method it first traps itself in this crystal, by 0.53 eV, which would lower the zero-phonon line by as much. In our tests in GaN, this method's emission peaks were 0.15 to 0.9 eV too low.", "A separate search, for the crystal's doping limits, found this defect lower, with a formation energy at the valence-band top of −2.51 eV at a charge of +2. So which charges are stable isn't settled, nor is any level or energy that this undercuts.", "These numbers aren't settled, and are only for information. The charges that came out stable are +1 and −1.", "O₂ is taken as no richer than at 1000 K and 1 bar, and all else is at 0 K. With the Fermi level less than 1.83 eV above the valence-band top, or less than 0.26 eV below the conduction-band bottom, its energy is below zero, so it would form until it had pushed the Fermi level back.", "Only the nearest neighbours are listed, so longer bonds may be left out. HSE06 often makes so wide a gap too narrow, by a few tenths of an eV or, in the widest, by over 2 eV, so levels may lie further from one edge or both than is given, and one just inside the true gap may be missed. The edges' error also passes into the formation energies of charged states, and of those with a shallow or localised carrier."]}, "run_times": {"this_property": ["Our DFT code, r²SCAN single point (22 atoms, 4×4×4 k-mesh): 6 s on 4 vCPUs (Intel Xeon 6975P-C).", "Our DFT code, HSE06 single point with band energies, 2 runs (22 atoms, 3×3×3 k-mesh, bands at 1 k-point): 18 to 24 s each on 16 vCPUs (AMD EPYC).", "Our DFT code, r²SCAN single point with band energies (22 atoms, 4×4×4 k-mesh, bands at 4 k-points): 7 s on 4 vCPUs (Intel Xeon 6975P-C).", "Our DFT code, r²SCAN DFPT Γ-point phonons, permittivity and Born charges with their ground state (22 atoms, 4×4×4 k-mesh, further k-points of its own for the field's response): 7.3 min on 4 vCPUs (AMD EPYC 7R43).", "pydefect, finite-size charge corrections, 11 runs: 2 to 3 s each on 4 vCPUs, summing to 27 s.", "Its runs, timed or not, include those on the perfect crystal, and any on an element, but not those behind its hull of competing phases."]}}